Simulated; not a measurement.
{"formula": "Pt3Sb2", "space_group": "P-3m1", "property": "optical response and colour of a metal", "method": {"name": "r²SCAN", "program": "dft", "known_error": "In our tests on 21 metals, its reflectance near 633 nm missed the measured one by 4 percentage points in the median, but by 19 to 28 in copper, TiN and AuAl₂, and in an earlier test by 38 in VN."}, "notes": ["The spectrum is that of independent particles, without local fields or spin–orbit coupling. The free electrons' damping isn't calculated, but taken as 0.1 eV. The transitions between bands are smeared by 0.1 eV, and their lifetimes, which would smooth peaks and dips, are left out.", "A reflectance is a flat surface's at normal incidence, and the colour is that of its mirror reflection in daylight. They and ε are means over polarisations. The film is free-standing and has that mean ε, and the sunlight is AM1.5G. The sphere is far smaller than the wavelength, and a value for a range is a mean over photon energy.", "The lowest plasmon is taken as the first energy at which ε₁ rises through zero with an ε₂ under 2, or under 5 if that zero is sharp. The strongest peak of energy loss can lie far higher. Over 8 eV ε₁ often grazes zero, so the plasmon can be many eV wide, and another zero could have counted. Its energy hasn't been tested against measurement."], "structure": {"cell": {"a": 4.47, "c": 5.778}, "sites": [["Pt", "1a", 0, 0, 0], ["Pt", "2d", "1/3", "2/3", 0.2158], ["Sb", "2d", "1/3", "2/3", 0.7086]], "relaxed_in": "r²SCAN", "starting_structure": "a calculated one from the Alexandria database"}, "values": {"unscreened_plasma_energy_of_free_electrons_eV": 5.89, "least_unscreened_plasma_energy_over_polarisations_eV": 5.32, "polarisation_of_plasmon_and_onset": "across c", "lowest_plasmon_eV": 13.9, "interband_onset_eV": null, "reflectance_percent": {"450 nm": 53, "550 nm": 56, "633 nm": 62, "650 nm": 63}, "permittivity_at_633_nm": {"ε1": -7.8, "ε2": 16}, "interband_ε2": {"0.5 eV": 68, "0.75 eV": 46, "1 eV": 37, "1.25 eV": 34, "1.5 eV": 25, "2 eV": 16, "3 eV": 13, "5 eV": 7.7}, "plasmonic_quality_−ε1/ε2_at_633_nm": 0.48, "colour_CIELAB": {"L*": 80, "a*": 3, "b*": 4, "C*": 5}, "sunlight_absorbed_by_an_opaque_piece_percent": 34, "daylight_through_a_10_nm_film_percent": 28, "width_of_hyperbolic_range_eV": 0.0, "absorption_of_a_small_sphere_in_water_um2_per_um3": {"400 to 700 nm": 18, "700 to 1350 nm": 4.2}, "mean_interband_ε2_from_800_to_2500_nm": 40}, "ground_state": {"method": "r²SCAN", "program": "dft", "energy_above_hull_meV_per_atom": 90, "magnetic_order": "none"}, "notes_on_the_results": {"notes": ["The free electrons' plasma energy is 5.89 eV (6.1 across c and 5.3 along c). The plasmon is given for light polarised across c, where the crystal conducts best. With the transitions between bands, the lowest plasmon lies at 13.90 eV, where that polarisation's ε₁ rises through zero and ε₂, with the free electrons' part, is 1.9.", "For light polarised across c, the ε₂ of the transitions between bands is already over 1 at 0.3 eV, the lowest energy that is looked at, so no onset is given. A clear window, in which it stays under 1 just above the plasmon, is looked for only where the plasmon lies under 5 eV.", "At 633 nm, depending on the polarisation, it reflects 64% across c and 58% along c, a contrast of 6 points.", "The absorption of a small sphere of it in water has no strong, clear peak between 0.5 and 5 eV, but rises to 58 μm² per μm³ by 5 eV. The sphere's plasmon needs ε₁ near −3.5 and a small ε₂.", "From 4.85 eV to 5.21 eV, ε₁ is negative for one polarisation and positive for another. But to count as hyperbolic it has to be larger in size than ε₂ in both, and no such range is 0.05 eV wide. Within that stretch it comes nearest at 5.13 eV, where ε is −0.34 + 8.1i across c and 0.32 + 7.8i along c.", "The remaining notes are on the crystal's structure and ground state.", "The crystal lies 90 meV per atom above another structure of this formula, one from our own calculations in space group R32.", "Another structure of this formula, one from the Materials Project in space group Ibam, lies 82 meV per atom below the crystal."]}, "run_times": {"this_property": ["r²SCAN single point with independent-particle optics (5 atoms, 800 k-points, 88 bands, k·p interpolation between the k-points): 82 s on 4 vCPUs (Intel Xeon)."]}}